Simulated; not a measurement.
{"formula": "Ba2IrCuN", "space_group": "P4/mmm", "property": "plasma frequency and Fermi velocity", "method": {"name": "r²SCAN+rVV10", "program": "The DFT code and BoltzTraP2 26.3.1", "known_error": "In our tests on 28 metals, its plasma frequencies missed the measured ones by 13% in the median and were mostly too high, most of all in the magnets Fe and FeSn, at 1.7 and 2.6 times the measured."}, "notes": ["BoltzTraP2 interpolated the bands from 165 irreducible k-points. The sums over the Fermi surface are at 300 K, without spin–orbit coupling. The plasma frequency is Drude's, unscreened. All electrons are taken to have one mean free path λ, which isn't calculated. Correlations that make electrons heavier are left out."], "values": {"plasma_frequency_eV": 4.32, "rms_fermi_velocity_1e5_m_per_s": 6.83, "resistivity_times_mean_free_path_1e-16_ohm_m2": 18.7, "lowest_plasma_frequency_eV": 3.36, "highest_plasma_frequency_eV": 5.78, "resistivity_times_mean_free_path_along_best_axis_1e-16_ohm_m2": 11.9, "resistivity_times_mean_free_path_along_worst_axis_1e-16_ohm_m2": 26.1}, "structure": {"cell": {"a": 5.692, "c": 3.754}, "sites": [["Ba", "2e", 0, 0.5, 0.5], ["Ir", "1a", 0, 0, 0], ["Cu", "1c", 0.5, 0.5, 0], ["N", "1b", 0, 0, 0.5]], "relaxed_in": "r²SCAN+rVV10", "starting_structure": "a calculated one from the Open Quantum Materials Database"}, "ground_state": {"method": "r²SCAN+rVV10", "program": "dft", "energy_above_hull_meV_per_atom": 36, "magnetic_order": "none"}, "notes_on_the_results": {"notes": ["The plasma frequency is 3.36 eV in the ab plane and 5.78 along c, with a root mean square of 4.32. On their own k-mesh, these sums have 0.37 states per eV and atom at the Fermi level.", "The resistivity times λ is 26.1 × 10⁻¹⁶ Ω m² in the ab plane and 11.9 along c, with a harmonic mean of 18.7."]}, "run_times": {"this_property": ["r²SCAN+rVV10 single point with band energies, 2 runs (5 atoms, 350 k-points): 12 s (bands at 165 k-points) and 13 s (bands at 70 k-points) on 4 vCPUs (AMD EPYC).", "r²SCAN+rVV10 single point with band energies (5 atoms, 350 k-points, bands at 320 k-points): 7 s on 16 vCPUs (AMD EPYC).", "BoltzTraP2, band interpolation and Boltzmann transport, 2 runs (5 atoms, 4 bands): 5 s (165 irreducible k-points) and 6 s (70 irreducible k-points) on 4 vCPUs (AMD EPYC).", "Together these used 4.3 vCPU-minutes."]}}